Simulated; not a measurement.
{"formula": "CrTi2O5", "space_group": "P-1", "property": "orbital make-up of the electronic states", "method": {"name": "r²SCAN+U (U = 1 eV on Cr and 1.4 eV on Ti), with Löwdin's projections of the states", "program": "our DFT code", "known_error": "In our tests on eleven compounds of Cr to Ni, VASP's U, which acts on other orbitals than our DFT code's, gave the d states 1 to 9 points more of the valence edge, in one made the lowest empty state another band's, and moved the d states' centre up by up to 0.4 eV and the anion's p down by up to 0.6 in the five where those were compared, while another choice of orbitals often changes a share by 10 to 60% of itself."}, "notes": ["Our DFT code projects the states on free atoms' orbitals, made orthogonal by Löwdin's method, and our own script averages over energy, so counts and shares are approximate.", "A shell's centre is the mean energy of the middle 80% of its filled states, over all its element's atoms, and its marks are the means around their 10% and 90% points. Its count includes its share of the bonds, so a formally empty shell has one too.", "What a shell has below the lowest energy that is counted, as in the 2s bands of N, O and F, is left out, so its count can be short.", "Energies are from the valence-band top, and states are counted down to −12 eV. A shell may have gaps between its marks, so its centre is a mean and needn't be a level. Weight in a distant band can pull a mark far out, and the centre too.", "The U lowers the filled states of the shell that it acts on and raises the empty ones, so these figures depend on its size.", "The shares of the highest filled and the lowest empty state are means over any states that are degenerate with them. Those within 0.3 eV can differ, since a flatter band nearby can outweigh that state.", "The rest of the states lies in shells that aren't named, such as most elements' outer s, or in no orbital, as between the atoms. Most metals' empty p shells aren't projected on, so their neighbours' counts and shares take in part of that weight.", "The remaining notes are on the crystal's structure and ground state.", "In our tests on oxides, the gap in r²SCAN with a U missed measured ones by 0.5 eV on average, and was about as often too wide as too narrow.", "r²SCAN+U can choose the wrong magnetic order, or give one to a crystal that really has none.", "With a U, an order of the d orbitals can distort a crystal far more than it really does."], "caution": "The crystal's structure or ground state is in some doubt; see the notes after the results.", "structure": {"cell": {"a": 5.026, "b": 5.701, "c": 7.045, "alpha": 70.37, "beta": 89.7, "gamma": 64.17}, "sites": [["Cr", "1a", 0, 0, 0], ["Cr", "1b", 0, 0, 0.5], ["Ti", "2i", 0.36, 0.2704, 0.2731], ["Ti", "2i", 0.3753, 0.2655, 0.7734], ["O", "2i", 0.0485, 0.6176, 0.1532], ["O", "2i", 0.1923, 0.008, 0.2483], ["O", "2i", 0.2553, 0.1692, 0.5427], ["O", "2i", 0.3463, 0.6326, 0.6559], ["O", "2i", 0.4126, 0.8533, 0.9346]], "relaxed_in": "r²SCAN+U (U = 1 eV on Cr and 1.4 eV on Ti)", "starting_structure": "a calculated one from the Materials Project"}, "values": {"filled_shells": {"Cr 3d": {"electrons_per_atom": 4.1, "centre_eV": -3.91, "lower_mark_eV": -6.9, "upper_mark_eV": -2.0}, "Ti 3d": {"electrons_per_atom": 2.0, "centre_eV": -4.68, "lower_mark_eV": -7.1, "upper_mark_eV": -0.2}, "O 2p": {"electrons_per_atom": 5.0, "centre_eV": -5.18, "lower_mark_eV": -7.0, "upper_mark_eV": -3.3}}, "shares_within_0.3_eV_of_the_valence_band_top_percent": {"Ti 3d": 84, "O 2p": 12, "Cr 3d": 3, "the rest": 2}, "shares_within_0.3_eV_of_the_conduction_band_bottom_percent": {"Ti 3d": 71, "Cr 3d": 19, "O 2p": 7, "the rest": 3}, "shares_of_the_highest_filled_state_percent": {"Ti 3d": 82, "O 2p": 14, "Cr 3d": 2, "the rest": 2}, "shares_of_the_lowest_empty_state_percent": {"Ti 3d": 58, "Cr 3d": 31, "O 2p": 6, "the rest": 5}}, "ground_state": {"method": "r²SCAN+U", "program": "our DFT code", "energy_above_hull_meV_per_atom": 0, "magnetic_order": "antiferromagnetic", "kind_of_order_is_decided_in_this_method": false}, "notes_on_the_results": {"notes": ["The remaining notes are on the crystal's structure and ground state.", "The crystal's relaxation began in space group C2/c with 16 atoms in the primitive cell, and didn't keep that symmetry.", "The lowest calculated mixture of competing phases rests on the fitted energy of Cr, with which that metal's compounds are usually off by 0.1 eV for each of its atoms, and seldom by over 0.3. Alloys and other metal-rich compounds of Cr are left out in r²SCAN+U, and one of them might lower the mixture.", "Against the structure on which the magnetic orders were first compared, the lowest one's relaxation strains the crystal by up to 1.0% and shifts atoms by up to 0.09 Å.", "The electrons with a U may settle in several states, and this is the lowest that a search found in this cell."]}, "run_times": {"this_property": ["Our DFT code, r²SCAN+U single point with density of states (32 atoms, 120 k-points, 693-point k-mesh for the density of states, spin-polarised): 4.3 min on 16 vCPUs (AMD EPYC)."]}}